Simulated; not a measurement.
{"subject": "A step of wet etching: the Si–Si bond of SiF₃–SiH₂OH, attacked in water by HO₂⁻, as an oxidant, with 3 further water molecules", "context": "The cluster is a free molecule that stands for one site of silicon, with no lattice to hold it. The etchant is met in the SC-1 clean. Clusters and etchants are crossed systematically, so this needn't be a workable etch, and one step's rate isn't a film's etch rate.", "cluster_smiles": "O[SiH2:2][Si:1](F)(F)F", "etchant_smiles": "[O-:3][OH:4]", "numbered_atoms": "1 is the centre, 2 leaves it, and 3 or an atom like it attacks, and parts from 4. Protons on N, O, S and halogens are free to move, so the names are of the starting forms.", "total_charge": -1, "method": {"search": "A learned potential (OrbMol-v2), with a correction for the solvent that we fitted to DFT, searched at random for the complexes, intermediates and saddles, with protons passing directly or by way of the other molecules. It kept only paths on which the named etchant breaks the named bond, though a water may bind the centre too, and which leave the cluster's other bonds whole. So an attack by another of the molecules, on another bond or on a capping group may be faster. Most of that search ran on a quicker network that we taught to copy the potential, which then refined the lowest. All structures are closed shells, so no path by way of radicals, or of the solid's own electrons and holes, was searched.", "structures_and_vibrations": "B3LYP-D4 in PySCF, in a C-PCM continuum of water with SMD's radii (but at least 2 Å for metals), then converged the lowest candidates, followed each saddle downhill to both its ends by relaxations in short steps, and gave the vibrations, by differences of its forces. Its basis is def2-SVP on H to F, and def2-TZVP on heavier atoms without the main groups' f functions, with diffuse functions on N, chalcogens and halogens. Every structure, vibration and energy here is from DFT or beyond. ", "energies": "Final energies are single points by PySCF, in the def2-TZVPD basis with density fitting, in SMD's continuum of water at 25 °C, with SMD18's radii for Br and I and at least 2 Å for each metal. Elements past Kr have def2's scalar-relativistic core potentials, and there is no other relativity, no spin–orbit coupling and no counterpoise correction. The second continuum is C-PCM, with 1.2 times the van der Waals radii (1.32 Å for H, and at least 2.4 Å for metals) and no surface tensions. The values in a vacuum are on the same structures. There most ions with two or more negative charges don't bind their last electrons, which only the basis holds in. CCSD(T) is a composite estimate of its basis limit in a vacuum, with ωB97M-V's solvation energy added: Hartree–Fock in quadruple zeta, MP2's correlation extrapolated from triple and quadruple zeta (both by PySCF), and Psi4's DLPNO-CCSD(T) less its local MP2 in triple zeta, with its normal cut-offs, but for a tight one on pairs and looser ones on triples. The bases are jun-cc-pV(n+d)Z for H, B to F and Al to Cl, cc-pwCVnZ for the d block, and aug-cc-pwCVnZ less its highest diffuse shell for the heavier p block, with core potentials from Cu on. The d block's outer cores and the heavier p block's d shells are correlated, and other cores are frozen. On 14 small reactions of ours, the local approximation was 0.014 eV (0.6% of their mean size) from canonical CCSD(T) on average, and at most 0.04 eV (3%), and bound every complex a little too weakly.", "charges_and_bond_orders": "Charges, Wiberg's bond orders (both in intrinsic atomic orbitals) and frontier levels are ωB97M-V's in SMD. Atoms are numbered by their lines in that point's own structure, and angles are in degrees.", "free_energies": "A free energy adds to each method's energy the zero-point and thermal terms of a rigid rotor and harmonic oscillator, with Grimme's free-rotor entropy for soft modes, at 1 mol/L. Each state is the lowest arrangement that was found for it, with no symmetry number or entropy of conformers, so values are for one bond. Changes of conformer and of hydrogen bonds, the moves of protons away from an intermediate's centre or within the reactants' and products' complexes, and a metal's uptake of water are all taken to be fast.", "barriers_and_rates": "The barrier is the largest rise in free energy along the path, from the separate reactants, their complex, or any intermediate that is reached before that rise's top. B3LYP-D4, with estimated thermal terms, judges which minima off the path are so reached. But where such a minimum seemed deep enough to raise the barrier, and its way in lay within about 30 kJ/mol of that top, ωB97M-V at 25 °C settles it for all methods. Every method's barrier is along the path that is lowest by ωB97M-V, which needn't be its own lowest. Rates are Eyring's, with no tunnelling or recrossing. The continuum is that of pure water at 25 °C at every temperature, which is a rough stand-in for a hot or concentrated bath, and its own entropy is counted in the energy. Bringing molecules together costs a gas's entropy here, so a barrier from the separate reactants probably grows too fast with temperature, by roughly 15 kJ/mol in 100 K, and these rates give no reliable activation energy."}, "known_errors": "These calculations missed their check against measurements, in every method. On 31 measured rates of molecules in water, ωB97M-V's barriers are 13 kJ/mol (17%) off on average, which is over a hundredfold in rate. It orders 49 of 53 clearly different pairs of molecules' rates rightly, but its differences are about as far off as the measured ones are large. Against 19 etch rates of Si, Ge and their compounds, each taken as one site's barrier, it's 27 kJ/mol (30%) off, and orders only 16 of 21 clear pairs rightly, so it doesn't predict selectivities. Its 22 activation energies are 30 kJ/mol (51%) too low on average. No molecule tested an oxidation, fluoride's attack on Si, or any bond of Si or Ge but Si–O, and nothing tested HfO₂, ZrO₂, a low-k film or any III–V compound but AlN. For Si–Si and Si–H bonds, ωB97M-V's barriers are 4 kJ/mol (5%) off on average against five etch rates of silicon, in baths with no oxidant. In our oxidations by peroxides, ωB97M-V is on average 14 kJ/mol (about 12% of the barrier) above CCSD(T) at 100 highest saddles whose O–O is over 1.7 Å, by up to 49, but on average level with it at 292 shorter ones. So a barrier with a long O–O is probably too high, and its choice between two mechanisms with unlike O–O lengths is unreliable. The products' complex is the lowest oxidised form that was found, which may lie further steps beyond the last saddle. In our own tests, three new searches in place of the one, with an earlier and less thorough way of following them up, moved 102 barriers by 4 kJ/mol (6%) on average, 13 of them by over 10, and by at most 26. Converging and vibrating the structures again in a triple-zeta basis on every atom moved 21 smaller cases' barriers by 1.2 kJ/mol (1.4%) on average, and by at most 4. The forces leave out the grid's response. Adding it, on a finer grid, moved 34 structures' free energies by 0.3 kJ/mol on average (0.4% of a typical barrier), and by at most 3.", "separate_reactants": {"about": "The zero of every level is the cluster alone at 1 mol/L, and the etchant together with its waters at 1 mol/L, each in the continuum. The etchant's waters are arranged as in a further search, for forms with fewer hydrogen bonds, whose softer vibrations lower the free energy. ", "cluster": {"centre": "Si3", "centre's_charge": 1.65, "centre's_neighbours": [{"atoms": "Si3–Si2", "group": "SiH₂(O), which leaves", "length_ang": 2.35, "bond_order": 0.88, "charge": 0.85}, {"atoms": "Si3–F4", "group": "F", "length_ang": 1.604, "bond_order": 0.65, "charge": -0.58, "hydrogen_bonds_accepted": 0, "angle_from_the_leaving_atom": 114}, {"atoms": "Si3–F5", "group": "F", "length_ang": 1.604, "bond_order": 0.64, "charge": -0.58, "hydrogen_bonds_accepted": 0, "angle_from_the_leaving_atom": 114}, {"atoms": "Si3–F6", "group": "F", "length_ang": 1.605, "bond_order": 0.64, "charge": -0.58, "hydrogen_bonds_accepted": 0, "angle_from_the_leaving_atom": 113}], "highest_filled_eV": -10.71, "lowest_empty_eV": 0.582}, "etchant_with_its_waters": {"molecules": "HO₂⁻ + 3 H₂O", "highest_filled_eV": -8.871, "imaginary_modes_counted_as_real_per_cm": ["54i"]}}, "mechanism": "oxidation in several steps", "lowest_path_found": [{"point": "the reactants' complex", "molecules": "Si₂H₂OF₃⁻ + H₂O₂ + 3 H₂O", "free_energy_at_25_C_kJ_per_mol": {"ωB97M-V": -9.3, "PBE0-D3(BJ)": -9.9, "r²SCAN-D4": -15.6, "LC-ωPBE-D3(BJ)": -3.5, "CCSD(T)": -5.8, "ωB97M-V in C-PCM": -18.3}, "energy_without_thermal_terms_by_ωB97M-V_kJ_per_mol": -83.2, "centre": "Si3", "centre's_charge": 1.58, "centre's_neighbours": [{"atoms": "Si3–Si2", "group": "SiH₂(O), which leaves", "length_ang": 2.357, "bond_order": 0.87, "charge": 0.83}, {"atoms": "Si3–F4", "group": "F", "length_ang": 1.633, "bond_order": 0.6, "charge": -0.6, "hydrogen_bonds_accepted": 0, "angle_from_the_leaving_atom": 104}, {"atoms": "Si3–F5", "group": "F", "length_ang": 1.614, "bond_order": 0.63, "charge": -0.58, "hydrogen_bonds_accepted": 0, "angle_from_the_leaving_atom": 120}, {"atoms": "Si3–F6", "group": "F", "length_ang": 1.615, "bond_order": 0.62, "charge": -0.58, "hydrogen_bonds_accepted": 0, "angle_from_the_leaving_atom": 121}]}, {"point": "saddle 1", "what": "Between the two ends of its descents, Si3–O7 forms, H16 moves from O9 to O10, H17 moves from O7 to O9 and H19 moves from O10 to O1.", "unstable_mode_per_cm": "197i", "that_mode_mostly_changes": ["O10–H16", "O9–H16", "O7–H17"], "free_energy_at_25_C_kJ_per_mol": {"ωB97M-V": 8.6, "PBE0-D3(BJ)": -0.4, "r²SCAN-D4": -12.3, "LC-ωPBE-D3(BJ)": 5.9, "CCSD(T)": 19.4, "ωB97M-V in C-PCM": 6.6}, "energy_without_thermal_terms_by_ωB97M-V_kJ_per_mol": -64.3, "centre": "Si3", "centre's_charge": 1.58, "centre's_neighbours": [{"atoms": "Si3–Si2", "group": "SiH₂(O), which leaves", "length_ang": 2.355, "bond_order": 0.86, "charge": 0.74}, {"atoms": "Si3–F4", "group": "F", "length_ang": 1.71, "bond_order": 0.5, "charge": -0.65, "hydrogen_bonds_accepted": 0, "angle_from_the_leaving_atom": 92}, {"atoms": "Si3–F5", "group": "F", "length_ang": 1.645, "bond_order": 0.59, "charge": -0.61, "hydrogen_bonds_accepted": 0, "angle_from_the_leaving_atom": 123}, {"atoms": "Si3–F6", "group": "F", "length_ang": 1.65, "bond_order": 0.57, "charge": -0.61, "hydrogen_bonds_accepted": 0, "angle_from_the_leaving_atom": 124}, {"atoms": "Si3–O7", "group": "O(O)", "length_ang": 1.868, "bond_order": 0.43, "charge": -0.52, "hydrogen_bonds_accepted": 1, "angle_from_the_leaving_atom": 93}], "other_changing_bonds": [{"atoms": "O1–H19", "length_ang": 1.487, "bond_order": 0.21}, {"atoms": "O7–H17", "length_ang": 1.434, "bond_order": 0.24}, {"atoms": "O9–H16", "length_ang": 1.107, "bond_order": 0.53}, {"atoms": "O9–H17", "length_ang": 1.06, "bond_order": 0.59}, {"atoms": "O10–H16", "length_ang": 1.342, "bond_order": 0.31}, {"atoms": "O10–H19", "length_ang": 1.042, "bond_order": 0.63}]}, {"point": "intermediate 1", "what": "an adduct", "molecules": "Si₂H₄O₃F₃⁻ + 3 H₂O", "free_energy_at_25_C_kJ_per_mol": {"ωB97M-V": -48.0, "PBE0-D3(BJ)": -43.5, "r²SCAN-D4": -53.0, "LC-ωPBE-D3(BJ)": -40.5, "CCSD(T)": -41.7, "ωB97M-V in C-PCM": -58.3}, "energy_without_thermal_terms_by_ωB97M-V_kJ_per_mol": -129.7, "centre": "Si3", "centre's_charge": 1.62, "centre's_neighbours": [{"atoms": "Si3–Si2", "group": "SiH₂(O), which leaves", "length_ang": 2.361, "bond_order": 0.83, "charge": 0.72}, {"atoms": "Si3–F4", "group": "F", "length_ang": 1.648, "bond_order": 0.58, "charge": -0.61, "hydrogen_bonds_accepted": 0, "angle_from_the_leaving_atom": 129}, {"atoms": "Si3–F5", "group": "F", "length_ang": 1.721, "bond_order": 0.47, "charge": -0.65, "hydrogen_bonds_accepted": 0, "angle_from_the_leaving_atom": 85}, {"atoms": "Si3–F6", "group": "F", "length_ang": 1.644, "bond_order": 0.58, "charge": -0.61, "hydrogen_bonds_accepted": 0, "angle_from_the_leaving_atom": 123}, {"atoms": "Si3–O7", "group": "O(O)", "length_ang": 1.761, "bond_order": 0.55, "charge": -0.56, "hydrogen_bonds_accepted": 1, "angle_from_the_leaving_atom": 88}]}, {"point": "saddle 2", "what": "Between the two ends of its descents, Si2–O7 forms, Si3–Si2 breaks, O7–O8 breaks, H12 moves from O1 to O10, H16 moves from O9 to O8 and H18 moves from O10 to O9.", "unstable_mode_per_cm": "414i", "that_mode_mostly_changes": ["O7–O8", "Si2–O7"], "free_energy_at_25_C_kJ_per_mol": {"ωB97M-V": -13.8, "PBE0-D3(BJ)": -23.6, "r²SCAN-D4": -59.8, "LC-ωPBE-D3(BJ)": 11.1, "CCSD(T)": -20.9, "ωB97M-V in C-PCM": -23.1}, "energy_without_thermal_terms_by_ωB97M-V_kJ_per_mol": -93.1, "centre": "Si3", "centre's_charge": 1.73, "centre's_neighbours": [{"atoms": "Si3–Si2", "group": "SiH₂(O), which leaves", "length_ang": 2.444, "bond_order": 0.63, "charge": 0.77}, {"atoms": "Si3–F4", "group": "F", "length_ang": 1.657, "bond_order": 0.56, "charge": -0.62, "hydrogen_bonds_accepted": 0, "angle_from_the_leaving_atom": 167}, {"atoms": "Si3–F5", "group": "F", "length_ang": 1.646, "bond_order": 0.56, "charge": -0.61, "hydrogen_bonds_accepted": 0, "angle_from_the_leaving_atom": 94}, {"atoms": "Si3–F6", "group": "F", "length_ang": 1.65, "bond_order": 0.56, "charge": -0.61, "hydrogen_bonds_accepted": 0, "angle_from_the_leaving_atom": 94}, {"atoms": "Si3–O7", "group": "O(O)", "length_ang": 1.673, "bond_order": 0.72, "charge": -0.61, "hydrogen_bonds_accepted": 0, "angle_from_the_leaving_atom": 71}], "other_changing_bonds": [{"atoms": "Si2–O7", "length_ang": 2.478, "bond_order": 0.18}, {"atoms": "O7–O8", "length_ang": 1.644, "bond_order": 0.75}]}, {"point": "the products' complex", "molecules": "Si₂H₄O₃F₃⁻ + 3 H₂O", "free_energy_at_25_C_kJ_per_mol": {"ωB97M-V": -636.4, "PBE0-D3(BJ)": -609.0, "r²SCAN-D4": -628.4, "LC-ωPBE-D3(BJ)": -622.4, "CCSD(T)": -640.7, "ωB97M-V in C-PCM": -647.0}, "energy_without_thermal_terms_by_ωB97M-V_kJ_per_mol": -728.2, "centre": "Si3", "centre's_charge": 2.0, "centre's_neighbours": [{"atoms": "Si3–Si2", "group": "SiH₂(O)(O), which leaves", "length_ang": 3.102, "bond_order": 0, "charge": 1.39}, {"atoms": "Si3–F4", "group": "F", "length_ang": 1.71, "bond_order": 0.5, "charge": -0.65, "hydrogen_bonds_accepted": 0}, {"atoms": "Si3–F5", "group": "F", "length_ang": 1.719, "bond_order": 0.48, "charge": -0.62, "hydrogen_bonds_accepted": 1}, {"atoms": "Si3–F6", "group": "F", "length_ang": 1.64, "bond_order": 0.59, "charge": -0.6, "hydrogen_bonds_accepted": 0}, {"atoms": "Si3–O7", "group": "O(Si)", "length_ang": 1.653, "bond_order": 0.68, "charge": -1.03, "hydrogen_bonds_accepted": 0}, {"atoms": "Si3–O10", "group": "OH", "length_ang": 1.676, "bond_order": 0.69, "charge": -0.88, "hydrogen_bonds_accepted": 1}]}], "barrier": {"at_25_C_kJ_per_mol": {"ωB97M-V": 66.2, "PBE0-D3(BJ)": 51.9, "r²SCAN-D4": 45.8, "LC-ωPBE-D3(BJ)": 63.9, "CCSD(T)": 66.1, "ωB97M-V in C-PCM": 67.6}, "range_over_the_methods_kJ_per_mol": 21.8, "that_range_as_percent_of_ωB97M-V's_barrier": 33, "by_ωB97M-V_it_runs": "from intermediate 3, a side well that is reached more easily than that top, to saddle 1", "its_parts_by_ωB97M-V_kJ_per_mol": {"energy_in_a_vacuum": 117.8, "the_continuum": -35.4, "zero_point_energy": -16.3, "thermal_enthalpy": -2.6, "minus_T_times_entropy": 2.7}, "the_same_rise_by_the_structures'_B3LYP-D4_kJ_per_mol": 50.8}, "rates": [{"celsius": 25, "barrier_by_ωB97M-V_kJ_per_mol": 66.2, "log10_of_the_rate_per_second_with_1_mol_per_L_of_etchant": {"ωB97M-V": 1.2, "PBE0-D3(BJ)": 3.7, "r²SCAN-D4": 4.8, "LC-ωPBE-D3(BJ)": 1.6, "CCSD(T)": 1.2, "ωB97M-V in C-PCM": 0.9}, "log10_of_the_dilute_rate_constant_from_the_separate_reactants_by_ωB97M-V_L_per_mol_s": "so high that the reactants' meeting would limit it"}, {"celsius": 80, "barrier_by_ωB97M-V_kJ_per_mol": 67.2, "log10_of_the_rate_per_second_with_1_mol_per_L_of_etchant": {"ωB97M-V": 2.9, "PBE0-D3(BJ)": 5.0, "r²SCAN-D4": 6.0, "LC-ωPBE-D3(BJ)": 3.4, "CCSD(T)": 3.0, "ωB97M-V in C-PCM": 2.7}}], "another_path": {"mechanism": "oxidation in several steps", "points": ["the reactants' complex", {"point": "saddle 3", "what": "Between the two ends of its descents, Si3–O7 forms and H17 moves from O7 to O9.", "unstable_mode_per_cm": "534i", "that_mode_mostly_changes": ["O7–H17", "O9–H17"], "free_energy_at_25_C_kJ_per_mol": {"ωB97M-V": 7.9, "PBE0-D3(BJ)": 0.8, "r²SCAN-D4": -11.4, "LC-ωPBE-D3(BJ)": 8.8, "CCSD(T)": 18.6, "ωB97M-V in C-PCM": 4.8}, "energy_without_thermal_terms_by_ωB97M-V_kJ_per_mol": -69.3, "note": "By ωB97M-V, with the thermal terms, it lies under a neighbouring minimum, and so is no barrier from that side.", "centre": "Si3", "centre's_charge": 1.55, "centre's_neighbours": [{"atoms": "Si3–Si2", "group": "SiH₂(O), which leaves", "length_ang": 2.355, "bond_order": 0.86, "charge": 0.78}, {"atoms": "Si3–F4", "group": "F", "length_ang": 1.692, "bond_order": 0.52, "charge": -0.64, "hydrogen_bonds_accepted": 0, "angle_from_the_leaving_atom": 95}, {"atoms": "Si3–F5", "group": "F", "length_ang": 1.637, "bond_order": 0.6, "charge": -0.6, "hydrogen_bonds_accepted": 0, "angle_from_the_leaving_atom": 124}, {"atoms": "Si3–F6", "group": "F", "length_ang": 1.654, "bond_order": 0.57, "charge": -0.59, "hydrogen_bonds_accepted": 1, "angle_from_the_leaving_atom": 124}, {"atoms": "Si3–O7", "group": "O(O)", "length_ang": 1.951, "bond_order": 0.38, "charge": -0.47, "hydrogen_bonds_accepted": 1, "angle_from_the_leaving_atom": 91}], "other_changing_bonds": [{"atoms": "O7–H17", "length_ang": 1.218, "bond_order": 0.41}, {"atoms": "O9–H17", "length_ang": 1.202, "bond_order": 0.43}]}, {"point": "intermediate 2", "what": "an adduct", "molecules": "Si₂H₃O₃F₃²⁻ + H₃O⁺ + 2 H₂O", "free_energy_at_25_C_kJ_per_mol": {"ωB97M-V": 12.8, "PBE0-D3(BJ)": 5.8, "r²SCAN-D4": -6.3, "LC-ωPBE-D3(BJ)": 13.9, "CCSD(T)": 23.7, "ωB97M-V in C-PCM": 13.5}, "energy_without_thermal_terms_by_ωB97M-V_kJ_per_mol": -69.8, "centre": "Si3", "centre's_charge": 1.56, "centre's_neighbours": [{"atoms": "Si3–Si2", "group": "SiH₂(O), which leaves", "length_ang": 2.356, "bond_order": 0.86, "charge": 0.75}, {"atoms": "Si3–F4", "group": "F", "length_ang": 1.711, "bond_order": 0.5, "charge": -0.65, "hydrogen_bonds_accepted": 0, "angle_from_the_leaving_atom": 93}, {"atoms": "Si3–F5", "group": "F", "length_ang": 1.646, "bond_order": 0.59, "charge": -0.61, "hydrogen_bonds_accepted": 0, "angle_from_the_leaving_atom": 124}, {"atoms": "Si3–F6", "group": "F", "length_ang": 1.664, "bond_order": 0.55, "charge": -0.59, "hydrogen_bonds_accepted": 1, "angle_from_the_leaving_atom": 124}, {"atoms": "Si3–O7", "group": "O(O)", "length_ang": 1.862, "bond_order": 0.45, "charge": -0.53, "hydrogen_bonds_accepted": 1, "angle_from_the_leaving_atom": 93}]}, {"point": "saddle 4", "what": "Between the two ends of its descents, H15 moves from O9 to O11 and H21 moves from O11 to O1.", "unstable_mode_per_cm": "606i", "that_mode_mostly_changes": ["O11–H15", "O9–H15"], "free_energy_at_25_C_kJ_per_mol": {"ωB97M-V": 7.6, "PBE0-D3(BJ)": -1.3, "r²SCAN-D4": -14.5, "LC-ωPBE-D3(BJ)": 7.0, "CCSD(T)": 19.6, "ωB97M-V in C-PCM": 6.2}, "energy_without_thermal_terms_by_ωB97M-V_kJ_per_mol": -68.5, "note": "By ωB97M-V, with the thermal terms, it lies under a neighbouring minimum, and so is no barrier from that side.", "centre": "Si3", "centre's_charge": 1.57, "centre's_neighbours": [{"atoms": "Si3–Si2", "group": "SiH₂(O), which leaves", "length_ang": 2.356, "bond_order": 0.86, "charge": 0.75}, {"atoms": "Si3–F4", "group": "F", "length_ang": 1.714, "bond_order": 0.5, "charge": -0.65, "hydrogen_bonds_accepted": 0, "angle_from_the_leaving_atom": 92}, {"atoms": "Si3–F5", "group": "F", "length_ang": 1.665, "bond_order": 0.55, "charge": -0.59, "hydrogen_bonds_accepted": 1, "angle_from_the_leaving_atom": 124}, {"atoms": "Si3–F6", "group": "F", "length_ang": 1.647, "bond_order": 0.59, "charge": -0.61, "hydrogen_bonds_accepted": 0, "angle_from_the_leaving_atom": 124}, {"atoms": "Si3–O7", "group": "O(O)", "length_ang": 1.845, "bond_order": 0.46, "charge": -0.55, "hydrogen_bonds_accepted": 1, "angle_from_the_leaving_atom": 93}], "other_changing_bonds": [{"atoms": "O1–H21", "length_ang": 1.389, "bond_order": 0.28}, {"atoms": "O9–H15", "length_ang": 1.153, "bond_order": 0.48}, {"atoms": "O11–H15", "length_ang": 1.274, "bond_order": 0.37}, {"atoms": "O11–H21", "length_ang": 1.083, "bond_order": 0.57}]}, "intermediate 1", "saddle 2", "the products' complex"], "barrier_at_25_C_kJ_per_mol": {"ωB97M-V": 70.4, "PBE0-D3(BJ)": 58.1, "r²SCAN-D4": 51.7, "LC-ωPBE-D3(BJ)": 66.6, "CCSD(T)": 70.4, "ωB97M-V in C-PCM": 74.5}}, "other_minima": [{"point": "intermediate 3", "what": "an adduct", "molecules": "Si₂H₄O₂F₃⁻ + H₂O₂ + 2 H₂O", "free_energy_at_25_C_kJ_per_mol": {"ωB97M-V": -57.6, "PBE0-D3(BJ)": -52.3, "r²SCAN-D4": -58.0, "LC-ωPBE-D3(BJ)": -52.7, "CCSD(T)": -46.7, "ωB97M-V in C-PCM": -61.0}, "energy_without_thermal_terms_by_ωB97M-V_kJ_per_mol": -146.7, "centre": "Si3", "centre's_charge": 1.6, "centre's_neighbours": [{"atoms": "Si3–Si2", "group": "SiH₂(O), which leaves", "length_ang": 2.348, "bond_order": 0.86, "charge": 0.73}, {"atoms": "Si3–F4", "group": "F", "length_ang": 1.651, "bond_order": 0.58, "charge": -0.61, "hydrogen_bonds_accepted": 0, "angle_from_the_leaving_atom": 122}, {"atoms": "Si3–F5", "group": "F", "length_ang": 1.723, "bond_order": 0.47, "charge": -0.66, "hydrogen_bonds_accepted": 0, "angle_from_the_leaving_atom": 88}, {"atoms": "Si3–F6", "group": "F", "length_ang": 1.776, "bond_order": 0.43, "charge": -0.63, "hydrogen_bonds_accepted": 1, "angle_from_the_leaving_atom": 92}, {"atoms": "Si3–O10", "group": "OH", "length_ang": 1.67, "bond_order": 0.71, "charge": -0.91, "hydrogen_bonds_accepted": 1, "angle_from_the_leaving_atom": 123}]}], "ways_into_side_wells": [{"from": "the reactants' complex", "to": "intermediate 3", "point": "saddle 5", "what": "Between the two ends of its descents, Si3–O11 forms and H12 moves from O11 to O1.", "unstable_mode_per_cm": "704i", "that_mode_mostly_changes": ["O1–H12", "O11–H12"], "free_energy_at_25_C_kJ_per_mol": {"ωB97M-V": 2.9, "PBE0-D3(BJ)": -0.9, "r²SCAN-D4": -5.2, "LC-ωPBE-D3(BJ)": 2.8, "CCSD(T)": 10.1, "ωB97M-V in C-PCM": -4.4}, "energy_without_thermal_terms_by_ωB97M-V_kJ_per_mol": -65.6, "centre": "Si3", "centre's_charge": 1.59, "centre's_neighbours": [{"atoms": "Si3–Si2", "group": "SiH₂(O), which leaves", "length_ang": 2.355, "bond_order": 0.87, "charge": 0.77}, {"atoms": "Si3–F4", "group": "F", "length_ang": 1.633, "bond_order": 0.6, "charge": -0.6, "hydrogen_bonds_accepted": 0, "angle_from_the_leaving_atom": 123}, {"atoms": "Si3–F5", "group": "F", "length_ang": 1.629, "bond_order": 0.61, "charge": -0.6, "hydrogen_bonds_accepted": 0, "angle_from_the_leaving_atom": 124}, {"atoms": "Si3–F6", "group": "F", "length_ang": 1.677, "bond_order": 0.54, "charge": -0.63, "hydrogen_bonds_accepted": 0, "angle_from_the_leaving_atom": 99}, {"atoms": "Si3–O11", "group": "OH₂", "length_ang": 2.034, "bond_order": 0.34, "charge": -0.76, "hydrogen_bonds_accepted": 1, "angle_from_the_leaving_atom": 82}], "other_changing_bonds": [{"atoms": "O1–H12", "length_ang": 1.297, "bond_order": 0.35}, {"atoms": "O11–H12", "length_ang": 1.149, "bond_order": 0.49}]}], "net_reaction": {"about": "That bond's reaction with the neutral reagent, between separate molecules in the continuum with no explicit water, each at 1 mol/L but for water, which is pure. The path's own products may differ from these, as by taking up water. Against eight measured equilibria, ωB97M-V's net reactions are 28 kJ/mol (109%) too favourable for the four in which HF replaces a borate's OH, and 6 (47%) off on average for the rest.", "smiles": "OO + O[SiH2][Si](F)(F)F >> O + O[SiH2]O[Si](F)(F)F", "free_energy_at_25_C_kJ_per_mol": {"ωB97M-V": -571.3, "PBE0-D3(BJ)": -547.7, "r²SCAN-D4": -565.0, "LC-ωPBE-D3(BJ)": -559.6, "CCSD(T)": -585.9, "ωB97M-V in C-PCM": -574.1}, "energy_without_thermal_terms_by_ωB97M-V_kJ_per_mol": -588.7}, "other_saddles_or_held_points": {"about": "These are the structures' own B3LYP-D4 energies, with no thermal terms, above the reactants' complex. None is on the paths above.", "list": [{"between": ["intermediate 1", "an adduct"], "is_a_saddle": true, "energy_kJ_per_mol": -11.3, "changing_bonds_ang": ["Si–O 2.44"]}, {"between": ["the products' complex", "an adduct"], "is_a_saddle": true, "energy_kJ_per_mol": -0.1, "changing_bonds_ang": ["Si–Si 2.44", "Si–O 2.43", "O–O 1.65"]}, {"between": ["the reactants' complex", "an adduct"], "is_a_saddle": true, "energy_kJ_per_mol": 15.3, "changing_bonds_ang": ["O–H 1.18", "Si–O 2.10", "O–H 1.25"]}, {"between": ["the products' complex", "intermediate 3"], "is_a_saddle": true, "energy_kJ_per_mol": 29.6, "changing_bonds_ang": ["Si–Si 2.51", "Si–O 2.69", "Si–O 1.86", "O–O 1.68", "O–H 1.03", "O–H 1.55"]}]}, "starts_in_the_search": 8755, "series": ["SiF₃ bound to a substituted Si, in which what changes is the group that leaves", "SiF₃–SiH₂OH with each etchant"], "structures_ang": {"the separate cluster": ["O 0.726 1.926 -0.126", "Si 1.017 0.336 0.210", "Si -0.917 -0.915 -0.255", "F -1.420 -0.778 -1.772", "F -0.752 -2.492 -0.010", "F -2.179 -0.480 0.635", "H 0.068 2.417 0.393", "H 1.367 0.093 1.629", "H 2.088 -0.108 -0.704"], "the reactants' complex": ["O 0.107 0.502 -1.026", "Si -0.469 -0.982 -1.238", "Si -1.889 -1.751 0.479", "F -2.555 -3.111 -0.134", "F -3.222 -0.926 0.862", "F -1.284 -2.343 1.855", "O -0.947 0.290 1.809", "O -0.876 1.552 1.112", "O 1.621 -0.019 2.457", "O 0.262 2.282 -3.011", "O 2.550 0.631 -0.009", "H -0.496 1.253 0.217", "H 0.582 -2.041 -1.295", "H -1.313 -1.136 -2.459", "H 1.645 0.618 -0.442", "H 1.853 -0.945 2.624", "H 0.000 0.140 2.102", "H 0.174 1.612 -2.277", "H -0.636 2.617 -3.149", "H 2.846 1.552 -0.062", "H 2.046 0.204 1.586"], "saddle 1": ["O 0.028 0.656 -1.069", "Si -1.168 -0.450 -1.082", "Si -1.757 -1.101 1.103", "F -3.034 -2.088 0.539", "F -2.797 -0.242 2.046", "F -1.098 -2.387 1.899", "O -0.326 -0.176 1.870", "O -0.319 1.218 1.477", "O 2.036 -0.911 1.570", "O 2.414 -0.082 -0.699", "O -0.045 2.811 -2.616", "H -0.094 1.157 0.493", "H -0.774 -1.699 -1.811", "H -2.387 0.051 -1.790", "H -0.621 3.444 -2.165", "H 2.275 -0.558 0.548", "H 1.031 -0.620 1.743", "H 2.636 -0.801 -1.311", "H 1.440 0.213 -0.924", "H -0.040 2.003 -2.024", "H 2.600 -0.437 2.204"], "intermediate 1": ["O 2.102 -0.311 -0.054", "Si 1.763 1.325 -0.188", "Si -0.503 1.931 -0.457", "F -1.303 2.380 -1.827", "F 0.050 3.548 -0.251", "F -1.534 2.087 0.814", "O -0.863 0.225 -0.701", "O -2.274 -0.147 -0.799", "O 0.658 -1.629 -1.940", "O -2.123 -1.629 1.456", "O 0.571 -1.462 2.003", "H 1.748 -0.875 -0.788", "H 2.577 1.915 -1.290", "H 2.262 1.907 1.085", "H -2.350 -0.700 0.025", "H -0.016 -0.975 -1.627", "H 0.830 -1.397 -2.865", "H -2.559 -1.216 2.217", "H -1.155 -1.571 1.656", "H 1.142 -1.097 1.288", "H 0.978 -2.307 2.243"], "saddle 2": ["O -2.057 -0.667 1.080", "Si -1.651 0.873 1.572", "Si -0.453 2.145 -0.137", "F 0.639 2.801 -1.196", "F -1.587 1.890 -1.301", "F -0.751 3.604 0.574", "O 0.539 0.915 0.413", "O 2.009 0.603 -0.254", "O 0.887 -0.607 -2.418", "O -0.333 -2.098 -0.495", "O 2.008 -1.903 0.977", "H -1.415 -1.163 0.515", "H -0.969 0.826 2.899", "H -2.970 1.533 1.829", "H 2.145 -0.243 0.239", "H 1.353 -0.075 -1.722", "H 0.342 0.027 -2.908", "H 0.006 -1.599 -1.283", "H -0.682 -2.935 -0.836", "H 1.148 -2.092 0.533", "H 1.793 -1.836 1.919"], "the products' complex": ["O 0.943 1.439 -1.625", "Si -0.572 1.000 -2.078", "Si -0.775 -1.700 -0.565", "F -0.295 -2.245 -2.113", "F -1.251 -1.252 1.025", "F -1.983 -2.810 -0.570", "O -1.156 -0.193 -1.124", "O 1.204 1.889 0.998", "O 2.194 -0.561 1.791", "O 0.731 -2.089 0.059", "O -1.431 1.388 1.748", "H 1.080 1.649 -0.655", "H -0.469 0.575 -3.492", "H -1.525 2.127 -1.942", "H 0.266 1.818 1.295", "H 1.612 1.049 1.322", "H 1.938 -0.781 2.699", "H 1.343 -2.443 -0.603", "H 1.643 -1.149 1.218", "H -1.438 0.453 1.449", "H -2.059 1.838 1.163"], "saddle 3": ["O -0.209 1.362 -1.727", "Si -0.821 -0.123 -1.911", "Si -1.887 -0.847 0.061", "F -2.550 -2.242 -0.632", "F -3.351 -0.310 0.559", "F -1.147 -1.741 1.239", "O -1.113 0.626 1.078", "O -1.389 1.915 0.484", "O 1.264 0.644 1.534", "O 1.659 -2.010 1.659", "O 2.178 1.542 -0.745", "H -0.900 1.838 -0.418", "H 0.219 -1.161 -2.207", "H -1.814 -0.231 -3.027", "H 1.264 1.509 -1.194", "H 1.528 -0.316 1.591", "H 0.081 0.629 1.318", "H 2.140 -2.365 0.895", "H 0.722 -2.208 1.478", "H 2.432 2.477 -0.728", "H 1.695 1.011 0.694"], "intermediate 2": ["O -0.093 1.225 -1.906", "Si -0.733 -0.263 -1.996", "Si -1.871 -0.823 -0.010", "F -2.457 -2.294 -0.659", "F -3.403 -0.337 0.343", "F -1.183 -1.666 1.249", "O -1.200 0.655 0.903", "O -1.488 1.885 0.188", "O 1.261 0.747 1.444", "O 1.606 -1.834 1.711", "O 2.177 1.477 -0.783", "H -0.912 1.784 -0.647", "H 0.306 -1.329 -2.194", "H -1.673 -0.429 -3.152", "H 1.282 1.404 -1.298", "H 1.511 -0.222 1.587", "H 0.232 0.725 1.250", "H 1.851 -2.145 2.597", "H 0.657 -2.044 1.619", "H 2.422 2.414 -0.797", "H 1.708 1.069 0.551"], "saddle 4": ["O 0.773 -1.622 -1.360", "Si -0.795 -1.235 -1.564", "Si -1.829 -0.742 0.495", "F -3.356 -0.522 -0.254", "F -1.947 0.789 1.137", "F -2.466 -1.881 1.500", "O -0.239 -0.789 1.428", "O 0.443 -2.053 1.215", "O 1.531 1.037 0.969", "O -0.248 2.964 0.494", "O 2.404 0.217 -1.138", "H 0.726 -1.978 0.247", "H -1.562 -2.321 -2.252", "H -0.971 -0.024 -2.431", "H 1.994 0.688 -0.027", "H 0.975 1.850 0.792", "H 0.846 0.317 1.203", "H -0.289 3.689 1.138", "H -1.001 2.384 0.718", "H 3.291 -0.158 -1.023", "H 1.722 -0.610 -1.286"], "intermediate 3": ["O 1.399 0.574 2.310", "Si 2.232 -0.146 1.054", "Si 1.433 0.315 -1.105", "F 2.192 1.378 -2.115", "F 2.450 -0.953 -1.678", "F 0.468 1.682 -0.509", "O -1.334 0.283 1.865", "O -1.709 1.356 0.982", "O -1.228 -1.861 0.270", "O 0.087 -0.428 -1.756", "O -2.434 0.713 -1.684", "H 0.419 0.506 2.252", "H 3.640 0.313 1.212", "H 2.247 -1.626 1.261", "H -2.442 0.847 -0.714", "H -0.673 -2.542 0.680", "H -1.350 -0.530 1.275", "H -0.705 -1.527 -0.493", "H -0.758 0.083 -1.771", "H -0.864 1.565 0.508", "H -3.071 0.000 -1.845"], "saddle 5": ["O -1.065 0.068 0.140", "Si -0.514 -0.657 1.506", "Si 1.574 0.400 1.770", "F 1.742 1.924 2.332", "F 2.932 -0.049 0.992", "F 2.029 -0.306 3.222", "O 1.998 0.134 -2.280", "O 1.773 -1.251 -1.942", "O -3.469 1.272 -0.018", "O -0.907 -1.301 -2.143", "O 1.020 1.264 0.014", "H -0.044 0.839 -0.078", "H -0.368 -2.134 1.370", "H -1.382 -0.412 2.693", "H 0.786 -1.349 -2.067", "H -2.584 0.821 0.034", "H -3.890 0.897 -0.805", "H -1.054 -0.822 -1.279", "H -1.303 -2.177 -2.023", "H 0.996 2.234 0.011", "H 1.728 0.604 -1.449"]}, "run_times": ["search by a learned potential (OrbMol-v2) plus a model of solvation, 3 runs (12 to 21 atoms): 128 to 1,319 s each on 16 vCPUs (AMD EPYC, Intel Xeon).", "convergence of saddles, with the descents to their ends, by B3LYP-D4 in C-PCM water, in PySCF, 10 runs (21 atoms): 324 to 887 s each on 8 vCPUs (AMD EPYC, Intel Xeon).", "relaxation of the lowest candidates by B3LYP-D4 in C-PCM water, in PySCF, 5 runs (21 atoms): 176 to 716 s each on 8 vCPUs (AMD EPYC, Intel Xeon).", "vibrations by B3LYP-D4 in C-PCM water, in PySCF, 10 runs (21 atoms): 392 to 860 s each on 16 vCPUs (AMD EPYC, Intel Xeon).", "def2-TZVPD single points in PySCF, in four functionals in SMD water, and in ωB97M-V also in C-PCM and a vacuum, 19 runs (3 to 21 atoms): 18 to 983 s each on 4 vCPUs (AMD EPYC, Intel Xeon).", "search by a learned potential (OrbMol-v2) plus a model of solvation, 4 runs (3 to 10 atoms): 10 to 271 s each on 4 vCPUs (AMD EPYC).", "relaxation of the lowest candidates by B3LYP-D4 in C-PCM water, in PySCF, 6 runs (3 to 12 atoms): 17 to 430 s each on 4 vCPUs (AMD EPYC).", "vibrations by B3LYP-D4 in C-PCM water, in PySCF, 6 runs (3 to 12 atoms): 7 to 237 s each on 4 vCPUs (AMD EPYC).", "search by a learned potential (OrbMol-v2) plus a model of solvation, with no result as it stopped with an error: 42 s on 16 vCPUs (Intel Xeon)."]}